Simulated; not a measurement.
{"formula": "BiB2O4F", "space_group": "P3_2", "property": "point defect", "of": {"defect": "interstitial O"}, "method": {"name": "HSE06 supercell at one k-point, with the atoms held where r²SCAN left them after a search in PBEsol, and corrected for its size", "program": "VASP 6.6.1, with our DFT code for the band gap and the permittivities, and pydefect 0.10.1 for the correction", "known_error": "This sort of defect wasn't checked systematically, but donors' levels deeper than 0.1 eV were 0.3 eV from measured ones on average, and anion vacancies' 0.5 eV."}, "notes": ["Charges from +2 to −2 were calculated, in a supercell of 72 atoms whose images lie 9.3 Å apart. There, at one mean-value k-point, away from Γ, VASP relaxed 22 defect structures with PBEsol, and then, with r²SCAN, the best at each charge that the defect held. A relaxation stops, often at its first step in the second functional, once it is predicted to gain under 4 meV more in the first or 8 meV in the second, and that gain is counted. One that runs out of steps may have up to 50 meV left. The size correction (after Kumagai and Oba) uses a static permittivity of 12.3 to 14.9 by axis.", "Each charge's spin was chosen at a k-point that splits degenerate levels, and in PBEsol unless another came close there, so a higher one may be the true one. Only its likeliest places were calculated, so a lower one may have been missed. Only the nearest neighbours are listed, so longer bonds may be left out.", "The remaining notes are on the crystal's structure and ground state.", "With spin–orbit coupling a gap in r²SCAN is usually too narrow, so it needn't be nearer the real one than the gap without."], "caution": "Some of these results are doubtful; see the notes after them.", "structure": {"cell": {"a": 6.722, "c": 6.47}, "sites": [["Bi", "3a", 0.0393, 0.4331, 0], ["B", "3a", 0.017, 0.3965, 0.4506], ["B", "3a", 0.0237, 0.9035, 0.0018], ["O", "3a", 0.0375, 0.0946, 0.886], ["O", "3a", 0.149, 0.5914, 0.3149], ["O", "3a", 0.1529, 0.3528, 0.6007], ["O", "3a", 0.3108, 0.1089, 0.6404], ["F", "3a", 0.5763, 0.1445, 0.9025]], "relaxed_in": "r²SCAN", "starting_structure": "a measured one from the Crystallography Open Database"}, "values": {"host_band_gap_eV": 5.95, "stable_charges": [2, 1, 0, -2], "transition_levels": [{"charges": "+2/+1", "above_valence_band_eV": 0.68, "below_conduction_band_eV": 5.27}, {"charges": "+1/0", "above_valence_band_eV": 1.24, "below_conduction_band_eV": 4.71}, {"charges": "0/-2", "above_valence_band_eV": 3.22, "below_conduction_band_eV": 2.73}]}, "ground_state": {"method": "r²SCAN", "program": "our DFT code", "energy_above_hull_meV_per_atom": 0, "magnetic_order": "none"}, "notes_on_the_results": {"notes": ["VASP then ran HSE06 on five of the defect's structures and on the perfect cell, with the atoms held. Those are the states that were stable in r²SCAN or might become so, and the hybrid hasn't tested any other charge. The valence-band top is the perfect cell's highest level, moved by r²SCAN's step from its k-point to the true top, and the gap of 6.0 eV is HSE06's by our DFT code. These values leave out spin–orbit coupling, which narrows the ground state's gap by 0.91 eV.", "As the Fermi level rises through the gap, the defect's charge goes from +2 to +1, then 0, then −2. (+2/+1) lies 0.68 eV above the valence-band top and 5.27 eV below the conduction-band bottom. (+1/0) lies 1.24 eV above the valence-band top and 4.71 eV below the conduction-band bottom. (0/−2) lies 3.22 eV above the valence-band top and 2.73 eV below the conduction-band bottom. It takes more than one electron at once (negative U), and there the charge −1 lies 0.26 eV higher.", "Counting from the valence-band top, the study from r²SCAN's energies, in the same gap, has (+2/+1) at 0.69 eV; (+1/0) at 1.25 eV; (0/−2) at 3.16 eV.", "At a charge of −2, it has 2 Bi at 2.14 to 2.29 Å, 1 F at 2.44 Å, 3 O at 2.54 to 2.57 Å and 1 B at 2.61 Å, and one F atom has moved 0.9 Å away from it. At a charge of 0, it has 1 B at 1.43 Å and 1 O at 1.46 Å, and one F atom has moved 0.8 Å away from it. At a charge of +1, with one unpaired electron and 91% of the atoms' spin on two O, it has 1 O at 1.33 Å and 1 B at 1.52 Å, and one F atom has moved 0.8 Å away from it. At a charge of +2, it has 2 O at 1.40 to 1.54 Å.", "At a charge of +1, HSE06 leaves a force of 1.3 eV/Å, net of any in the perfect cell, on an atom, so that state might gain up to some tenths of an eV by relaxing.", "In the study in r²SCAN, the last hole at a charge of +2 is bound hardly more deeply, if at all, than one that traps itself in the perfect crystal, which gains 0.90 eV with its self-interaction avoided. So it may belong or pass to the host, and that charge may not be stable. In such a compound of Bi, HSE06's gap may be too wide as well as too narrow, and the levels' depths err with it.", "The remaining notes are on the crystal's structure and ground state.", "Without spin–orbit coupling, a wide gap in r²SCAN of an oxide of Bi is typically within about 10% of the measured edge of absorption."]}, "run_times": {"this_property": ["Our DFT code, r²SCAN single point (24 atoms, 4×4×4 k-mesh): 18 s on 4 vCPUs (AMD EPYC).", "Our DFT code, HSE06 single point with band energies (24 atoms, 3×3×3 k-mesh, bands at 4 k-points): 93 s on 16 vCPUs (AMD EPYC).", "Our DFT code, r²SCAN single point with band energies (24 atoms, 96 k-points, bands at 4 k-points): 23 s on 4 vCPUs (AMD EPYC).", "Our DFT code, r²SCAN DFPT Γ-point phonons, permittivity and Born charges with their ground state (24 atoms, 4×4×4 k-mesh, further k-points of its own for the field's response): 48 s on 16 vCPUs (AMD EPYC).", "pydefect, finite-size charge corrections, 23 runs: 2 to 3 s each on 4 vCPUs (AMD EPYC), summing to 56 s.", "Its runs, timed or not, include those on the perfect crystal, and the semilocal search for the defect's structures."]}}